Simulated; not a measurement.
{"formula": "Au5In", "space_group": "Cmmm", "property": "electric field gradients and quadrupole couplings", "method": {"name": "r²SCAN", "program": "dft", "known_error": "These runs use's own PAW data, which differ from the ground state's."}, "notes": ["The gradients are for atoms at rest. Vzz is the tensor's principal value of largest size. A coupling is the size of eQVzz/h, for the isotope's tabulated quadrupole moment Q (Stone, IAEA, INDC(NDS)-0833, 2021). A site's number counts its element's sites in the structure's order.", "Spin–orbit coupling is left out, which can move the gradients at and beside Au and In. In our tests it moved some heavy elements' by next to nothing, and Bi's in Bi₂Se₃ by over half."], "caution": "Some of these results are doubtful; see the notes after them.", "structure": {"cell": {"a": 4.149, "b": 12.497, "c": 4.186}, "sites": [["Au", "2a", 0, 0, 0], ["Au", "4i", 0, 0.3312, 0], ["Au", "4j", 0, 0.1648, 0.5], ["In", "2c", 0.5, 0, 0.5]], "relaxed_in": "r²SCAN", "starting_structure": "a calculated one from the Alexandria database"}, "values": {"sites": {"Au1": {"Vzz_1e21_V_per_m2": -9.76, "asymmetry": 0.2, "Vzz_axis": "along b", "isotope": "197Au", "quadrupole_coupling_size_MHz": 129, "highest_NQR_line_MHz": 64.9}, "Au2": {"Vzz_1e21_V_per_m2": -4.31, "asymmetry": 0.02, "Vzz_axis": "along a", "isotope": "197Au", "quadrupole_coupling_size_MHz": 57.0, "highest_NQR_line_MHz": 28.5}, "Au3": {"Vzz_1e21_V_per_m2": -5.73, "asymmetry": 0.11, "Vzz_axis": "along c", "isotope": "197Au", "quadrupole_coupling_size_MHz": 75.8, "highest_NQR_line_MHz": 38.0}, "In": {"Vzz_1e21_V_per_m2": 0.89, "asymmetry": 0.86, "isotope": "115In", "quadrupole_coupling_size_MHz": 16.6, "highest_NQR_line_MHz": 2.6}}}, "ground_state": {"method": "r²SCAN", "program": "dft", "energy_above_hull_meV_per_atom": 6, "magnetic_order": "none"}, "notes_on_the_results": {"notes": ["By Löwdin's projections in the DFT code, Au1's d orbitals hold 9.72 electrons, and dxy + dx²−y² − (dxz + dyz)/2 − dz² is −0.04, with z along the axis of Vzz; Au2's d orbitals hold 9.75 electrons, and dxy + dx²−y² − (dxz + dyz)/2 − dz² is −0.01, with z along the axis of Vzz; Au3's d orbitals hold 9.75 electrons, and dxy + dx²−y² − (dxz + dyz)/2 − dz² is −0.02, with z along the axis of Vzz. These counts move charge from anions to cations, so they compare only between sites with like neighbours, and to about 0.03 electron. A positive imbalance makes Vzz more positive, but uneven p orbitals, which aren't counted, often outweigh it.", "The gradient at Au1, Au2 and Au3 is less sure than the known error says. Those of linear gold(I) were 11 to 38% too small, and those of square-planar gold(III) up to 1.9 mm/s off, most of all where the measured one is near zero.", "At In, a coarser mesh of k-points may change the gradient by up to a quarter, or by 0.04 × 10²¹ V/m² where it is small.", "Where the asymmetry is near 1, Vzz's sign and axis say little.", "The remaining notes are on the crystal's structure and ground state.", "The crystal's relaxation began in space group P2/m with 6 atoms in the primitive cell, and ended within 0.03 Å of the higher symmetry of space group Cmmm.", "Another structure of this formula, one from Alexandria in space group R32, lies 6 meV per atom below the crystal."]}, "run_times": {"this_property": ["r²SCAN single point with electric field gradients (6 atoms, 3,900 k-points): 75 s on 4 vCPUs (Intel Xeon).", "r²SCAN single point with electric field gradients on a coarser k-mesh as a check (6 atoms, 1,728 k-points): 35 s on 4 vCPUs (Intel Xeon).", "r²SCAN single point (6 atoms, 768 k-points): 40 s on 4 vCPUs (Intel Xeon).", "Together these used 10 vCPU-minutes."]}}